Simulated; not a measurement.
{"fragment": "Al(N(CH3)2)2Cl", "formula": "AlC4H12N2Cl", "face": "RuAl(100)", "about": "Part of a network of reactions for the thermal atomic layer deposition of RuAl on itself. The slab was cut from the crystal at rev-vdW-DF2's lattice (a = 2.993 Å), and is 8.8 Å thick, with its lowest 57% of atoms held and Al outermost. In rev-vdW-DF2 it had the lowest surface energy of 8 endings of 5 low-index faces that aren't polar, each in its smallest cell, at chemical potentials midway between those of the film's equilibria with its two neighbouring solids. In rev-vdW-DF2's tests of this slab with Cl, CO and an adatom, a finer k-mesh than the energies' moved an energy of adsorption by up to 0.02 eV (0.9%), a wider cell (where the site was the same) by 0.02 eV (0.9%), and more held layers by 0.02 eV (1.2%), where the percentages are of those energies' mean size.", "method": "Plane-wave PAW DFT. rev-vdW-DF2 made the structures and vibrations, from starts that learned potentials proposed, and r²SCAN+rVV10, optB88-vdW and RPBE are single points on those structures. optB88-vdW is close kin to rev-vdW-DF2, so their agreement shows little, and RPBE has no dispersion, so it binds large fragments too weakly. A star marks what is adsorbed. Each fragment is alone in its cell on a clean face, where a film that grows is crowded and rough. Energies are electronic, with no zero-point energy unless they say so. The slab is Al48Ru36, with its lowest 48 atoms held, in a cell of 1.07 nm² by 25 Å, with a dipole correction. Its k-mesh is 2×2 shifted for structures and 3×3 for energies, which are extrapolated from a Gaussian smearing of 0.2 eV. Each energy had a search for lower electronic states. rev-vdW-DF2's also tested for a magnet, and the other methods have spin only where it found one. Free molecules and solids were relaxed in rev-vdW-DF2 too, in cells and meshes of their own, and each method has one cutoff for them and the slab. Atoms count as bonded within 1.22 times the sum of their covalent radii plus 0.1 Å, and hollows of different stacking aren't told apart. Wavenumbers are with the slab held still, so by the reduced mass the stretch of a bond to one of its atoms is too low, by up to about half where that atom is much the lighter.", "search": "The learned potential PET-MAD relaxed 112 starts, which were made by docking it at random sites. It then tried 96 changes to the lowest. Another learned potential relaxed 144 more starts. DFT relaxed 2 of the proposed structures.", "known_errors": ["Against 9 binding energies of H, O and small molecules on Ru, Rh and Ir, derived from measurements, the mean absolute error was 0.33 eV (29% of the mean size) in rev-vdW-DF2, 0.49 (43%) in r²SCAN+rVV10, 0.33 (29%) in optB88-vdW and 0.29 (25%) in RPBE. In rev-vdW-DF2, all of them were too strong. RPBE's error is mostly that of NH₃ and two alkanes, which it binds too weakly or not at all. In rev-vdW-DF2, 7 differences between them of over 0.2 eV (0.61 on average) were 25% off, and 100% had the right sign. So rev-vdW-DF2 missed our pass mark (0.2 eV and 25%, with differences under 50% off and 85% right in sign). Trends between faces are barely tested. No measured case had a halogen, a precursor or a large ligand, or was on Mo or a compound.", "In all 26 whole reactions that were checked against tabulated enthalpies (of metal halides, carbonyls and RuO₄), all four methods put the way from the gaseous precursor to the film too far uphill, by a mean 1.6 to 1.9 eV a molecule (47% to 57% of the mean size). Their spread doesn't show this error, and how it's shared among the steps is unknown.", "A random 75 early fragments were searched again, about three times as hard and from another seed. In rev-vdW-DF2 that found a state over 0.1 eV lower (3% of a mean formation energy) in 6 of them, by at most 0.8 eV. The larger ones among them had had about 50 to 65 starts on PET-MAD, where later ones have 112."], "first_starts_that_became_something_else_on_PET-MAD": {"Al(N(CH3)2)Cl* + N(CH3)2*": 1}, "adsorption_energy_eV": {"reaction": "Al(N(CH3)2)2Cl(g) → Al(N(CH3)2)2Cl*", "rev-vdW-DF2": -3.19, "r²SCAN+rVV10": -3.37, "optB88-vdW": -3.27, "RPBE": -1.59, "range": "1.78 eV, 62% of their mean size (0.18 eV without RPBE)", "signs": "agree"}, "formation_energy_eV": {"reaction": "Al(solid) + 4 CH4(g) + 2 NH3(g) + HCl(g) → Al(N(CH3)2)2Cl* + 5.5 H2(g)", "rev-vdW-DF2": -1.0, "r²SCAN+rVV10": -0.73, "optB88-vdW": -1.4, "RPBE": 1.6, "range": "3.00 eV, 254% of their mean size (0.67 eV without RPBE)", "signs": "differ, but only by RPBE's"}, "desorption": {"about": "Whole, by detailed balance with an ideal gas, assuming that every collision sticks with no barrier, on 15 sites a nm². It may react sooner. The adsorbate's atoms vibrate harmonically on a rigid slab, with imaginary modes and those under 50 cm⁻¹ raised to that, which understates the entropy of what is loosely bound.", "°C": [200, 300, 400], "rev-vdW-DF2_zero_point_change_on_adsorbing_eV": 0.06, "free_energy_of_adsorption_at_10_Pa_eV": {"rev-vdW-DF2": [-1.56, -1.23, -0.91], "r²SCAN+rVV10": [-1.74, -1.42, -1.09], "optB88-vdW": [-1.64, -1.31, -0.99], "RPBE": [0.03, 0.36, 0.69]}, "log10_rate_constant_per_s": {"rev-vdW-DF2": [-12.8, -7.1, -3.1], "r²SCAN+rVV10": [-14.7, -8.7, -4.4], "optB88-vdW": [-13.7, -7.8, -3.7], "RPBE": [4.2, 6.9, 8.9], "range": [18.9, 15.6, 13.3], "range_without_RPBE": [1.9, 1.6, 1.3]}}, "in_rev-vdW-DF2": {"bonded": "Al to 4 Al and 1 Ru; N to 1 Al (×2)", "bonds_to_the_slab_Å": {"Al1–Ru(s)": [2.59], "Al1–Al(s)": [2.66, 2.66, 3.04, 3.05], "N6–Al(s)": [2.03], "N15–Al(s)": [2.03]}, "own_bonds_Å": {"Al1–N6": 1.98, "C2–N6": 1.48, "N6–C7": 1.47, "Al1–N15": 1.98, "C11–N15": 1.48, "N15–C16": 1.48, "Al1–Cl20": 2.2}, "bader_charge_e": -0.51, "bader_charges_e": {"Al1": 2.18, "C2": 0.3, "N6": -1.49, "C7": 0.31, "C11": 0.31, "N15": -1.49, "C16": 0.3, "Cl20": -0.84}, "work_function_eV": {"clean": 3.36, "with_it": 3.29}, "d_band_centre_of_the_bonded_atoms_when_clean_eV": -1.24, "largest_move_of_a_slab_atom_Å": 0.51, "wavenumbers_cm-1": "56 66 90 105 137 176 178 194 206 210 212 239 254 272 290 291 341 377 378 432 438 473 520 524 894 902 1019 1023 1070 1075 1089 1096 1130 1134 1200 1203 1377 1382 1403 1408 1408 1414 1424 1426 1431 1441 1453 1462 2856 2859 2891 2894 2937 2942 2942 2944 2994 2995 2997 3015", "poses_and_their_eV_above_it_on_the_structures_mesh": [["Al to 4 Al and 1 Ru; N to 1 Al (×2)", 0.0], ["Al to 4 Al and 1 Ru; N to 1 Al (×2); Cl to 1 Al", 0.03]], "structure_Å": "Al1 0.00 0.00 1.82; C2 1.67 2.10 2.84; H3 2.62 2.65 2.72; H4 1.43 2.03 3.91; H5 0.88 2.69 2.35; N6 1.78 0.76 2.23; C7 2.84 0.05 2.98; H8 3.08 -0.90 2.50; H9 2.54 -0.14 4.03; H10 3.75 0.67 3.00; C11 1.05 -2.64 2.98; H12 2.02 -2.50 2.50; H13 1.11 -2.28 4.03; H14 0.83 -3.72 3.00; N15 -0.01 -1.93 2.23; C16 -1.30 -2.35 2.84; H17 -1.43 -3.44 2.72; H18 -2.15 -1.85 2.35; H19 -1.32 -2.10 3.91; Cl20 -1.41 0.94 3.22; Ru(s) -0.22 0.15 -0.76; Al(s) -0.71 2.37 0.03; Al(s) 2.01 0.69 0.22; Al(s) -2.45 -0.25 0.03; Al(s) 0.14 -2.12 0.22"}, "run_times": ["a search for a fragment's poses with the learned potential PET-MAD (104 atoms): 609 s on 16 vCPUs (AMD EPYC).", "relaxations with a learned potential, and not DFT (104 atoms): 26 s on one shared H100.", "rev-vdW-DF2 relaxation of a slab, 3 runs (84 to 104 atoms): 28 to 69 s each on 16 vCPUs (AMD EPYC).", "rev-vdW-DF2 single point on a slab, with a search for lower electronic states, 4 runs (84 to 104 atoms): 19 to 508 s each on 16 vCPUs (AMD EPYC, Intel Xeon).", "r²SCAN+rVV10 single point on a slab, with a search for lower electronic states, 2 runs (84 to 104 atoms): 89 to 143 s each on 16 vCPUs (AMD EPYC).", "optB88-vdW single point on a slab, with a search for lower electronic states, 2 runs (84 to 104 atoms): 36 to 42 s each on 16 vCPUs (AMD EPYC).", "RPBE single point on a slab, with a search for lower electronic states, 2 runs (84 to 104 atoms): 21 to 36 s each on 16 vCPUs (AMD EPYC).", "rev-vdW-DF2 force constants of an adsorbate by finite differences in the DFT code, 4 runs (104 atoms): 360 to 1,740 s each on 16 vCPUs (AMD EPYC, Intel Xeon)."]}